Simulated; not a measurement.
{"formula": "C2H3ClCuN", "space_group": "Pnma", "property": "point defect", "of": {"defect": "H vacancy", "site": ["H", "4c", 0.2009, 0.25, 0.4331]}, "method": {"name": "DD-RSH-CAM supercell at one k-point, with the atoms held where r²SCAN+rVV10 left them after a search in PBEsol, and corrected for its size", "program": "VASP 6.6.1, with our DFT code for the band gap and the permittivities, and pydefect 0.10.1 for the correction"}, "notes": ["Only the nearest neighbours are listed, so longer bonds may be left out.", "The remaining notes are on the crystal's structure and ground state.", "r²SCAN binds monovalent Cu in halides too weakly against divalent Cu and the metal, by 0.3 to 0.5 eV for each Cu atom in our tests against measurement. So it makes the real CuCl, CuBr and CuI unstable, and halides with less Cu too stable.", "r²SCAN+rVV10 puts Cu's and Ag's filled d levels too high, so such a compound's gap is typically 0.6 to 1.1 eV too narrow, and can close."], "caution": "Some of these results are doubtful; see the notes after them.", "structure": {"cell": {"a": 8.479, "b": 3.805, "c": 11.948}, "sites": [["Cu", "4c", 0.1189, 0.25, 0.0618], ["C", "4c", 0.1307, 0.25, 0.3564], ["C", "4c", 0.4653, 0.25, 0.1171], ["N", "4c", 0.3329, 0.25, 0.094], ["H", "4c", 0.2009, 0.25, 0.4331], ["H", "8d", 0.1606, 0.0195, 0.3067], ["Cl", "4c", 0.0231, 0.25, 0.874]], "relaxed_in": "r²SCAN+rVV10", "starting_structure": "a measured one from the Crystallography Open Database"}, "values": {"host_band_gap_eV": 6.6, "stable_charges": [0, -1], "transition_levels": [{"charges": "0/-1", "above_valence_band_eV": 3.9, "below_conduction_band_eV": 2.7}]}, "ground_state": {"method": "r²SCAN+rVV10", "program": "our DFT code", "energy_above_hull_meV_per_atom": 254, "magnetic_order": "none"}, "notes_on_the_results": {"notes": ["The perfect crystal gains by a distortion that a defect or a carrier set off in another calculation, so it is probably unstable at 0 K, and these numbers are for the undistorted form.", "Charges from +3 to −1 were calculated, in a supercell of 128 atoms whose images lie 11.4 Å apart. There, at one mean-value k-point, away from Γ, VASP relaxed eleven defect structures with PBEsol, and then, with r²SCAN+rVV10, the best at each charge that the defect held. A relaxation stops, often at its first step in the second functional, once it is predicted to gain under 4 meV more in the first or 8 meV in the second, and that gain is counted. One that runs out of steps may have up to 50 meV left. The size correction (after Kumagai and Oba) uses a static permittivity taken as 4.1 to 8.5 by axis. In our DFT code's perturbation theory with r²SCAN a polar vibration is imaginary, at 115i cm⁻¹, so the crystal has no static permittivity of its own, and that vibration is taken as real and very soft. Of two sites it is on the one that is lowest at a charge of +1, by 0.60 eV in PBEsol. Its other charges were started only there, and on another site its levels may differ.", "VASP then ran DD-RSH-CAM on two of the defect's structures and on the perfect cell, with the atoms held. Those are the states that were stable in r²SCAN or might become so, and the hybrid hasn't tested any other charge. The valence-band top is the perfect cell's highest level, moved by r²SCAN's step from its k-point to the true top, and the gap of 6.6 eV is DD-RSH-CAM's by our DFT code. DD-RSH-CAM's share of exact exchange falls from 100% at short range to 32% at long range, which is the inverse of the crystal's electronic permittivity, and is half way between at 0.4 Å. In our tests DD-RSH-CAM gives Cu₂O its measured gap, but makes those of CuCl, CuBr and CuI 0.5 to 0.8 eV too wide.", "As the Fermi level rises through the gap, the defect's charge goes from 0 to −1. (0/−1) lies 3.90 eV above the valence-band top and 2.70 eV below the conduction-band bottom. No positive state was found to be stable in the gap.", "Counting from the valence-band top, the study from r²SCAN+rVV10's energies, in HSE06's gap of 4.3 eV, has (0/−1) not settled.", "At a charge of 0, with one unpaired electron and 85% of the atoms' spin on one Cu, one Cu atom nearby moves 1.3 Å towards the site, and then has 1 N at 1.93 Å, 1 C at 2.02 Å and 2 Cl at 2.33 Å. At a charge of −1, one Cu atom nearby moves 1.6 Å towards the site, and then has 1 N at 1.88 Å and 1 C at 1.99 Å.", "At a charge of −1, DD-RSH-CAM leaves a force of 1.2 eV/Å, net of any in the perfect cell, on an atom, so that state might gain up to some tenths of an eV by relaxing.", "Not every starting structure settled in the search for a distortion that traps a hole at a charge of −1, so a lower state at a charge of 0 may have been missed.", "The remaining notes are on the crystal's structure and ground state.", "Its volume ends 8% smaller than in the measured structure from which it began. The calculation leaves out thermal and zero-point expansion."], "on_the_method": {"known_error": "This sort of defect wasn't checked systematically, but donors' levels deeper than 0.1 eV were 0.4 eV from measured ones on average, and anion vacancies' 0.2 eV."}}, "run_times": {"this_property": ["Our DFT code, r²SCAN DFPT permittivity and Born charges with their ground state (32 atoms, 24 k-points, further k-points of its own for the field's response): 34 s on 16 vCPUs (Intel Xeon).", "Our DFT code, RPA@r²SCAN dielectric matrix at one q-point with its ground state (32 atoms, 2 k-points, 1,608 empty bands, 150 eV screening cutoff): 65 s on 16 vCPUs (Intel Xeon).", "Our DFT code, DD-RSH-CAM single point (32 atoms, 30 k-points): 2.7 min on 16 vCPUs (AMD EPYC).", "Our DFT code, DD-RSH-CAM's screened stand-in single point with band energies (32 atoms, 30 k-points, bands at 3 k-points): 2.9 min on 16 vCPUs (AMD EPYC).", "Our DFT code, r²SCAN single point (32 atoms, 24 k-points): 11 s on 4 vCPUs (AMD EPYC).", "Our DFT code, r²SCAN single point (32 atoms, 120 k-points): 9 s on 16 vCPUs (AMD EPYC).", "Our DFT code, r²SCAN single point with band energies, 3 runs (32 atoms, 24 k-points): from 6 s (bands at 18 k-points) to 14 s (bands at 53 k-points) on 16 vCPUs (AMD EPYC), summing to 28 s.", "Our DFT code, HSE06 single point with band energies (32 atoms, 30 k-points, bands at 3 k-points): 2.2 min on 16 vCPUs (AMD EPYC).", "Our DFT code, r²SCAN single point with band energies (32 atoms, 48 k-points, bands at 4 k-points): 23 s on 4 vCPUs (AMD EPYC).", "Our DFT code, r²SCAN DFPT Γ-point phonons, permittivity and Born charges with their ground state (32 atoms, 24 k-points, further k-points of its own for the field's response): 79 s on 16 vCPUs (AMD EPYC).", "pydefect, finite-size charge corrections, 28 runs: 2 to 10 s each on 4 vCPUs, summing to 2.5 min.", "Its runs, timed or not, include those on the perfect crystal, and the semilocal search for the defect's structures."]}}